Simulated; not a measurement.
{"formula": "BaMn2Am2O7", "space_group": "I4/mmm", "property": "Bader charges", "method": {"name": "r²SCAN+U (U = 1.7 eV on Mn), with Bader's analysis of the density", "program": "our DFT code", "known_error": "In our tests on over 100 crystals, our DFT code's and VASP's mean charges of an element differed by 0.01 e in the median, and by about 0.3 e at most, in perchlorates, where our DFT code's match a calculation with all the electrons."}, "notes": ["Sites are numbered by element in the order of the structure's list, and are given only where an element's atoms differ by 0.05 e or more.", "A Bader charge is not an oxidation state: in a salt it's usually smaller, and in an alloy it also counts how the atoms share the space.", "Our own script averages the atoms' charges, and gives any maximum of the density on a bond between two like atoms of a non-metal or metalloid to those atoms.", "Electrons between the atoms, as in an electride, count as an atom's unless the density has a maximum there.", "The values leave out spin–orbit coupling.", "The remaining notes are on the crystal's structure and ground state.", "Nearly all the compounds of Am from which the hull is built are copies of like elements' compounds, so a missing competing phase is likelier than usual.", "A partly filled 5f shell has several states in r²SCAN, and a calculation can end in one that is up to 0.1 eV per atom above the lowest, with another gap and another ranking of the magnetic orders. In our tests against measurement, r²SCAN bound trivalent americium too weakly, by about 0.8 eV for each Am atom, and tetravalent by 0.4. So it can make americium divalent where it really isn't.", "The ground state's moments on americium are the spins alone, without the orbital moments that spin–orbit coupling brings. In trivalent americium, the usual kind, the orbital moment cancels the spin, so americium may really have no moment.", "r²SCAN puts the filled 5f levels of americium too high and the empty ones too low, which can close a gap.", "r²SCAN+U can choose the wrong magnetic order, or give one to a crystal that really has none."], "caution": "The crystal's structure or ground state is in some doubt; see the notes after the results.", "values": {"mean_charges_e": {"Ba": 1.57, "Mn": 1.79, "Am": 2.03, "O": -1.31}, "charges_of_unlike_sites_e": {"O1": -1.31, "O2": -1.37, "O3": -1.29}, "mean_basin_volumes_Å3": {"Ba": 20.6, "Mn": 7.4, "Am": 17.6, "O": 12.1}}, "structure": {"cell": {"a": 3.907, "c": 20.308}, "sites": [["Ba", "2a", 0, 0, 0], ["Mn", "4e", 0, 0, 0.3996], ["Am", "4e", 0, 0, 0.1817], ["O", "2b", 0, 0, 0.5], ["O", "4e", 0, 0, 0.2952], ["O", "8g", 0, 0.5, 0.1075]], "relaxed_in": "r²SCAN+U (U = 1.7 eV on Mn)", "starting_structure": "a guess, made by putting other elements into another crystal's structure, with its cell estimated from like compounds, by learned potentials and a fit to DFT's volumes"}, "ground_state": {"method": "r²SCAN+U", "program": "our DFT code", "energy_above_hull_meV_per_atom": 59, "magnetic_order": "antiferromagnetic", "kind_of_order_is_decided_in_this_method": false}, "notes_on_the_results": {"notes": ["The remaining notes are on the crystal's structure and ground state.", "Another structure of this formula, one built by analogy with a form of BaEu₂Mn₂O₇, in space group Cmcm, lies 11 meV per atom below the crystal.", "The Mn ions lie on a symmetry axis and, by a rough count from the net moment, may have their d level partly filled, and no run started from a Jahn–Teller distortion that alternates from ion to ion. So r²SCAN+U could have missed a gap that needs such a distortion, or an order of the orbitals or charges.", "The crystal comes out as a metal with its U, which suits insulators: a U favours moments, and an order of charges or orbitals that would open a gap can be missed.", "Spin–orbit coupling takes the ground state's density of states at the Fermi level from 0.23 to 0.33 per eV per atom."]}, "run_times": {"this_property": ["Our DFT code, r²SCAN+U single point with Bader charges (24 atoms, 392 k-points, spin-polarised): 48 s on 16 vCPUs (Intel Xeon)."]}}